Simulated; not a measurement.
{"formula": "SrPbS2", "space_group": "P4/mmm", "property": "band gap", "method": {"name": "HSE06, without phonons or spin–orbit coupling, but for the values that name the coupling", "program": "dft", "known_error": "In our tests on 56 compounds of Tl, Pb or Bi, HSE06 without spin–orbit coupling missed the measured gap by 0.5 eV on average, and was usually too wide."}, "notes": ["The change that spin–orbit coupling makes to the gap is from HSE06 made self-consistent with it.", "The gap with the coupling is the one to compare with measurement.", "In our tests on 16 gaps under 4 eV, HSE06 with the coupling was 0.2 eV narrower than measured on average, and it can be 1 eV narrower in an ionic crystal."], "caution": "The crystal's structure or ground state is in some doubt; see the notes after the results.", "values": {"band_gap_eV": 1.34, "gap_type": "direct", "valence_top_at": "R", "conduction_bottom_at": "R", "least_direct_gap_eV": 1.34, "band_gap_with_spin_orbit_eV": 0.61, "least_direct_gap_with_spin_orbit_eV": 0.61}, "structure": {"cell": {"a": 4.228, "c": 5.974}, "sites": [["Sr", "1a", 0, 0, 0], ["Pb", "1d", 0.5, 0.5, 0.5], ["S", "1b", 0, 0, 0.5], ["S", "1c", 0.5, 0.5, 0]], "relaxed_in": "r²SCAN+rVV10", "starting_structure": "a calculated one from the Open Quantum Materials Database"}, "ground_state": {"method": "r²SCAN+rVV10", "program": "dft", "energy_above_hull_meV_per_atom": 0, "band_gap_eV": 1.13, "band_gap_with_spin_orbit_eV": 0.41, "magnetic_order": "none"}, "notes_on_the_results": {"notes": ["The remaining notes are on the crystal's structure and ground state.", "Learned potentials relaxed some other structures of this formula and put them higher, and DFT didn't calculate them, so one may still be lower."]}, "run_times": {"this_property": ["HSE06 single point with band energies (4 atoms, 245 k-points, bands at 5 k-points): 13 s on 16 vCPUs (Intel Xeon).", "HSE06 single point (4 atoms, 32 k-points): 3 s on 16 vCPUs (AMD EPYC).", "HSE06+SOC single point (4 atoms, 32 k-points): 11 s on 16 vCPUs (Intel Xeon).", "Together these used 7.2 vCPU-minutes."]}}